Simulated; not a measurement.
{"formula": "La2Rh3InAs4", "space_group": "P-4m2", "property": "Bader charges", "method": {"name": "r²SCAN, with Bader's analysis of the density", "program": "our DFT code", "known_error": "In our tests on over 100 crystals, our DFT code's and VASP's mean charges of an element differed by 0.01 e in the median, and by about 0.3 e at most, in perchlorates, where our DFT code's match a calculation with all the electrons."}, "notes": ["Sites are numbered by element in the order of the structure's list, and are given only where an element's atoms differ by 0.05 e or more.", "A Bader charge is not an oxidation state: in a salt it's usually smaller, and in an alloy it also counts how the atoms share the space.", "Our own script averages the atoms' charges, and gives any maximum of the density on a bond between two like atoms of a non-metal or metalloid to those atoms.", "Electrons between the atoms, as in an electride, count as an atom's unless the density has a maximum there."], "structure": {"cell": {"a": 4.376, "c": 10.379}, "sites": [["La", "2g", 0, 0.5, 0.2688], ["Rh", "1a", 0, 0, 0], ["Rh", "2g", 0, 0.5, 0.61], ["In", "1b", 0.5, 0.5, 0], ["As", "1c", 0.5, 0.5, 0.5], ["As", "1d", 0, 0, 0.5], ["As", "2g", 0, 0.5, 0.8456]], "relaxed_in": "r²SCAN", "starting_structure": "a calculated one from the Alexandria database"}, "values": {"mean_charges_e": {"La": 1.58, "Rh": -0.57, "In": 0.55, "As": -0.5}, "charges_of_unlike_sites_e": {"As1": -0.27, "As2": -0.26, "As3": -0.74}, "mean_basin_volumes_Å3": {"La": 21.6, "Rh": 19.4, "In": 18.8, "As": 19.6}}, "ground_state": {"method": "r²SCAN", "program": "our DFT code", "energy_above_hull_meV_per_atom": 135, "magnetic_order": "none"}, "run_times": {"this_property": ["Our DFT code, r²SCAN single point with Bader charges (10 atoms, 432 k-points): 71 s on 4 vCPUs (Intel Xeon)."]}}